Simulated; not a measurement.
{"step": "cyclo[CH2CH2CH2CH2CH2CH2]* → cyclo[CH2CH2CH2CH2CH2CH]* + H*", "face": "tetragonal WSi₂(112)", "about": "Part of a network of reactions for the thermal atomic layer deposition of WSi2 on itself. The slab was cut from the crystal at rev-vdW-DF2's lattice (a = 3.226, c = 7.858 Å), and is 8.4 Å thick, with its lowest 57% of atoms held and Si outermost. In rev-vdW-DF2 it had the lowest surface energy of 19 endings of 9 low-index faces that aren't polar, each in its smallest cell, at chemical potentials midway between those of the film's equilibria with its two neighbouring solids. In rev-vdW-DF2's tests of this slab with Cl, CO and an adatom, a finer k-mesh than the energies' moved an energy of adsorption by up to 0.005 eV (0.3%), a wider cell (where the site was the same) by 0.04 eV (2.4%), and more held layers by 0.09 eV (5.5%), where the percentages are of those energies' mean size. Its outer atoms shift off their symmetric places, in patterns that lie within 0.02 eV a cell of one another. The film is taken to be this form of the crystal, though it may grow in another, or be amorphous.", "method": "Plane-wave PAW DFT in our DFT code. rev-vdW-DF2 made the structures and vibrations, from starts that learned potentials proposed, and r²SCAN+rVV10, optB88-vdW and RPBE are single points on those structures. optB88-vdW is close kin to rev-vdW-DF2, so their agreement shows little, and RPBE has no dispersion, so it binds large fragments too weakly. A star marks what is adsorbed. Each fragment is alone in its cell on a clean face, where a film that grows is crowded and rough. Energies are electronic, with no zero-point energy unless they say so. The slab is W24Si60, with its lowest 48 atoms held, in a cell of 1.24 nm² by 27.5 Å, with a dipole correction. Its k-mesh is 2×2 shifted for structures and 3×3 for energies, which are extrapolated from a Gaussian smearing of 0.2 eV. Each energy had a search for lower electronic states. rev-vdW-DF2's also tested for a magnet, and the other methods have spin only where it found one. Wavenumbers are with the slab held still, so by the reduced mass the stretch of a bond to one of its atoms is too low, by up to about half where that atom is much the lighter. Reactants and products are each at their lowest found, and apart, from runs that aren't among those timed here. Free molecules and solids were relaxed in rev-vdW-DF2 too, in cells and meshes of their own, and each method has one cutoff for them and the slab. Atoms count as bonded within 1.22 times the sum of their covalent radii plus 0.1 Å, and hollows of different stacking aren't told apart.", "search": "The learned potential PET-MAD began 18 scans and 40 guesses with the bonds half made, and refined the lowest, which it also tried at 24 other places. Another learned potential climbed from 32 copies of the lowest tops. DFT tried 4 of the lowest paths, and a lower one may exist. Moves between sites and conformers are taken to be faster than the step. One calculator jumped between all these structures, which is the likely cause of any warning on its trajectory's energy.", "known_errors": ["Against 15 barriers of small molecules on Ru, Rh, Ir and NiAl, derived from measurements (three are those of functionals that match molecular beams, one of them RPBE), the mean absolute error was 0.41 eV (46% of the mean size) in rev-vdW-DF2, 0.50 (55%) in r²SCAN+rVV10, 0.35 (39%) in optB88-vdW and 0.16 (18%) in RPBE. On average rev-vdW-DF2 put the 7 from the gas 0.56 eV (77%) too low, the 5 splittings on the surface 0.29 eV (31%) too low and the 3 recombinations 0.28 eV (22%) too high. In rev-vdW-DF2, 29 differences between them of over 0.2 eV (0.87 on average) were 58% off, and 86% had the right sign. So rev-vdW-DF2 missed our pass mark (0.2 eV and 25%, with differences under 50% off and 85% right in sign). RPBE met it. Trends between faces are barely tested. No measured case had a halogen, a precursor or a large ligand, or was on Mo or a silicide.", "A random 162 steps were searched again on PET-MAD alone, about three times as hard and from another seed. In rev-vdW-DF2 its top was over 0.1 eV lower (about 14% of a typical barrier) in 24, and that much higher in 11. Only 10 of the lower ones were converged saddles that lead to the products, and those were at most 0.5 eV lower.", "As a test of the program alone, VASP made r²SCAN+rVV10 single points on the same structures for 1099 steps of smaller fragments without spin. Its barriers differed from our DFT code's by a mean 0.004 eV (0.6% of their mean size), and by at most 0.03."], "outcome": "The top is a saddle that was converged on DFT's forces, with a negative curvature along its mode. DFT relaxations from its two sides gave the structures before and after it. Those could stop at 0.05 eV/Å, so either may be a shelf and no true minimum.", "top_above_the_reactants_eV": {"rev-vdW-DF2": 1.3, "r²SCAN+rVV10": 1.28, "optB88-vdW": 1.41, "RPBE": 1.56, "range": "0.28 eV, 20% of their mean size (0.13 eV without RPBE)"}, "top_above_the_free_molecule_eV": {"rev-vdW-DF2": 0.84, "r²SCAN+rVV10": 0.8, "optB88-vdW": 0.84, "RPBE": 1.8, "range": "1.00 eV, 93% of their mean size (0.04 eV without RPBE)", "signs": "agree"}, "reaction_energy_eV": {"rev-vdW-DF2": -0.85, "r²SCAN+rVV10": -1.01, "optB88-vdW": -0.84, "RPBE": -0.61, "range": "0.40 eV, 48% of their mean size (0.17 eV without RPBE)", "signs": "agree"}, "rates": {"about": "By transition-state theory, at kT/h over the highest in free energy of the top and the two sides, with no tunnelling, diffusion or count of equivalent paths. Where two fragments meet, a constant is per site, and is to be multiplied by both coverages. The adsorbate's atoms vibrate harmonically on a rigid slab, with imaginary modes and those under 50 cm⁻¹ raised to that, which understates the entropy of what is loosely bound.", "°C": [200, 300, 400], "forward": {"rev-vdW-DF2_zero_point_change_to_the_top_eV": -0.16, "rev-vdW-DF2_prefactor_over_the_top_at_300_°C_per_s": "8.5e+11", "log10_rate_constant_per_s": {"rev-vdW-DF2": [-0.2, 1.9, 3.5], "r²SCAN+rVV10": [0.0, 2.1, 3.6], "optB88-vdW": [-1.4, 1.0, 2.6], "RPBE": [-2.9, -0.3, 1.6], "range": [2.9, 2.4, 2.0], "range_without_RPBE": [1.4, 1.1, 1.0]}}, "backward": {"rev-vdW-DF2_zero_point_change_to_the_top_eV": -0.06, "rev-vdW-DF2_prefactor_over_the_top_at_300_°C_per_s": "1.5e+13", "log10_rate_constant_per_s": {"rev-vdW-DF2": [-9.1, -5.2, -2.4], "r²SCAN+rVV10": [-10.6, -6.4, -3.4], "optB88-vdW": [-10.2, -6.1, -3.2], "RPBE": [-9.2, -5.3, -2.5], "range": [1.5, 1.2, 1.0], "range_without_RPBE": [1.5, 1.2, 1.0]}}, "from_the_gas": {"about": "Of an ideal gas that is trapped at every collision, and then either leaves or takes this step, on 15 sites a nm².", "collisions_per_site_and_s_at_10_Pa": [8800.0, 8000.0, 7400.0], "log10_chance_per_collision": {"rev-vdW-DF2": [-11.1, -9.6, -8.5], "r²SCAN+rVV10": [-10.7, -9.3, -8.3], "optB88-vdW": [-11.2, -9.7, -8.6], "RPBE": [-21.4, -18.1, -15.8], "range": [10.7, 8.8, 7.5], "range_without_RPBE": [0.5, 0.4, 0.3]}}}, "in_rev-vdW-DF2": {"apart": {"cyclo[CH2CH2CH2CH2CH2CH2]*": "no bond to the slab", "cyclo[CH2CH2CH2CH2CH2CH]*": "C to 1 Si", "H*": "H to 1 Si"}, "along_the_path": {"before": {"eV_against_the_top_on_the_structures_mesh": -1.33, "parting_C16–H18_Å": 1.11, "bonded": "no bond to the slab"}, "top": {"eV_against_the_top_on_the_structures_mesh": 0.0, "parting_C16–H18_Å": 1.56, "bonded": "C to 1 Si; H to 1 Si"}, "after": {"eV_against_the_top_on_the_structures_mesh": -1.48, "parting_C16–H18_Å": 3.47, "bonded": "C to 1 Si; H to 1 Si"}}, "at_the_top": {"bonds_to_the_slab_Å": {"C16–Si(s)": [2.18], "H18–Si(s)": [1.69]}, "own_bonds_Å": {"C1–C4": 1.53, "C4–C7": 1.53, "C7–C10": 1.53, "C10–C13": 1.53, "C1–C16": 1.53, "C13–C16": 1.52}, "bader_charge_e": -0.43, "bader_charges_e": {"C1": 0.04, "C4": 0.04, "C7": 0.05, "C10": 0.04, "C13": 0.04, "C16": -0.34}, "work_function_eV": {"clean": 4.63, "with_it": 4.03}, "largest_move_of_a_slab_atom_Å": 0.45, "wavenumbers_cm-1": "1241i 34 52 67 92 161 181 277 306 387 426 452 592 748 771 808 825 848 858 908 961 1010 1022 1042 1074 1081 1114 1121 1222 1235 1254 1258 1303 1321 1324 1331 1341 1414 1421 1427 1432 1443 1480 2862 2887 2896 2901 2905 2913 2946 2950 2964 2965 2966", "structure_Å": "C1 0.00 0.00 2.91; H2 0.30 -0.46 3.87; H3 -0.52 -0.79 2.33; C4 -0.94 1.18 3.18; H5 -1.41 1.51 2.24; H6 -1.77 0.84 3.82; C7 -0.22 2.37 3.82; H8 -0.91 3.21 3.95; H9 0.13 2.09 4.83; C10 0.99 2.80 2.98; H11 0.64 3.15 1.99; H12 1.51 3.65 3.45; C13 1.97 1.64 2.79; H14 2.83 1.94 2.17; H15 2.37 1.34 3.78; C16 1.29 0.41 2.19; H17 1.98 -0.45 2.20; H18 0.44 1.00 1.01; Si(s) 1.59 0.23 0.03"}}, "notes": ["In RPBE the reactant lies above the free molecule at this structure, so that method's rates here mean little.", "No barrier was sought between the gas and its adsorbed state."], "run_times": ["a search for a fragment's poses with the learned potential PET-MAD (102 atoms): 599 s on 16 vCPUs (Intel Xeon).", "a search for a step's saddles with the learned potential PET-MAD (102 atoms): 2,033 s on 16 vCPUs (Intel Xeon).", "rev-vdW-DF2 search for a saddle and its ends in our DFT code, with the learned potential PET-MAD choosing the steps, 2 runs (102 atoms): 1,089 to 1,438 s each on 16 vCPUs (AMD EPYC, Intel Xeon).", "rev-vdW-DF2 relaxation of a slab in our DFT code (84 atoms): 26 s on 16 vCPUs (AMD EPYC).", "rev-vdW-DF2 single point on a slab in our DFT code, with a search for lower electronic states, 3 runs (84 to 102 atoms): 15 to 298 s each on 16 vCPUs (AMD EPYC).", "r²SCAN+rVV10 single point on a slab in our DFT code, with a search for lower electronic states, 2 runs (84 to 102 atoms): 90 to 338 s each on 16 vCPUs (AMD EPYC, Intel Xeon).", "optB88-vdW single point on a slab in our DFT code, with a search for lower electronic states, 2 runs (84 to 102 atoms): 30 to 47 s each on 16 vCPUs (AMD EPYC).", "RPBE single point on a slab in our DFT code, with a search for lower electronic states, 2 runs (84 to 102 atoms): 39 to 52 s each on 16 vCPUs (Intel Xeon).", "searches for saddles and their ends with a learned potential, and not DFT (102 atoms): 31 s on one shared H100.", "rev-vdW-DF2 force constants of an adsorbate by finite differences in our DFT code, 3 runs (102 atoms): 637 to 1,156 s each on 16 vCPUs (AMD EPYC, Intel Xeon)."]}